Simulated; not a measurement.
{"step": "Ti(CH3)Cl3* → Ti(CH2)Cl3* + H*", "covered_by": "CH3*, 12 in the cell, or 8.8 a nm²", "face": "γ-TiAl(110)", "about": "Part of a network of reactions for the thermal atomic layer deposition of TiAl on itself. The slab was cut from the crystal at rev-vdW-DF2's lattice (a = 2.808, c = 4.064 Å), and is 8.4 Å thick, with its lowest 57% of atoms held and Al outermost. Its indices are those of the usual four-atom cell, whose a is √2 times that one. In rev-vdW-DF2 it had the lowest surface energy, by only 1 to 3%, of 8 endings of 5 low-index faces that aren't polar, each in its smallest cell, at chemical potentials midway between those of the film's equilibria with its two neighbouring solids. In rev-vdW-DF2's tests of this slab with Cl, CO and an adatom, a finer k-mesh than the energies' moved an energy of adsorption by up to 0.02 eV (1.3%), a wider cell (where the site was the same) by 0.02 eV (1.4%), and more held layers by 0.09 eV (6.0%), where the percentages are of those energies' mean size. The film is taken to be this form of the crystal, though it may grow in another, or be amorphous. The clean slab has no moment in rev-vdW-DF2, but r²SCAN+rVV10 has a magnetic state that is 5 meV an atom lower, which isn't used.", "method": "Plane-wave PAW DFT in our DFT code. rev-vdW-DF2 made the structures and vibrations, from starts that learned potentials proposed, and r²SCAN+rVV10, optB88-vdW and RPBE are single points on those structures. optB88-vdW is close kin to rev-vdW-DF2, so their agreement shows little. RPBE has no dispersion, so it binds large fragments too weakly, to the slab and to each other. A star marks what is adsorbed. Energies are electronic, with no zero-point energy unless they say so. PET-MAD ran with D3 dispersion. The slab is Al48Ti36, with its lowest 48 atoms held, in a cell of 1.37 nm² by 25 Å, with a dipole correction. Its k-mesh is 2×2 shifted for structures and 3×3 for energies, which are extrapolated from a Gaussian smearing of 0.2 eV. Each energy had a search for lower electronic states. rev-vdW-DF2's also tested for a magnet, and the other methods have spin only where it found one. In a bond or a structure the slab's atoms are marked (s) and the layer's (l), and z is from the slab's highest atom under the layer alone. Atoms count as bonded within 1.22 times the sum of their covalent radii plus 0.1 Å, and hollows of different stacking aren't told apart. Wavenumbers are with the slab held still, so by the reduced mass the stretch of a bond to one of its atoms is too low, by up to about half where that atom is much the lighter. The layer is held still too, so the stretch of a heavy atom's bond to one of its light atoms can be several times too low. The layer's copies are spectators, and whatever the equation names is added to them. Every structure has that same count, which stay whole on the slab but are arranged anew, and its energy is taken against the layer alone, as its own search arranged it, which needn't be the lowest way. What is added can squeeze the spectators into the rest of a small cell, which can cost more than on a wide face at this coverage. Only a metal atom that is added, bare or in a complex, may bond to spectators, and not if one of its ligands is their like. Any other bond to one counts as another species, and so as another step. Whether such a layer would form, or last at a process's temperature, isn't tested here. Each reactant and product is at its lowest found, in a cell of its own with the whole layer. But Ti(CH3)Cl3* was sought by landing the free molecule, so a lower form may lie behind a barrier. A path may pass through such a form, and the values still count from the given one.", "the_layer_alone_in_rev-vdW-DF2": {"copies_by_their_bonds": {"C to 1 Al": 10, "C to 1 Al and 2 Ti; H to 1 Ti (×2)": 2}, "it_rebuilds_the_face": "It moves atoms of the slab by up to about 1.5 Å."}, "search": "The learned potential PET-MAD began 18 scans and 40 guesses with the bonds half made, tried tops in 112 further arrangements of the spectators, and refined the lowest. DFT tried 2 of its lowest paths, and a lower one may exist. Moves between sites, of the spectators too, are taken to be faster than the step.", "known_errors": ["Against 15 barriers of small molecules on Ru, Rh, Ir and NiAl, derived from measurements (three are those of functionals that match molecular beams, one of them RPBE), the mean absolute error was 0.41 eV (46% of the mean size) in rev-vdW-DF2, 0.50 (55%) in r²SCAN+rVV10, 0.35 (39%) in optB88-vdW and 0.16 (18%) in RPBE. On average rev-vdW-DF2 put the 7 from the gas 0.56 eV (77%) too low, the 5 splittings on the surface 0.29 eV (31%) too low and the 3 recombinations 0.28 eV (22%) too high. In rev-vdW-DF2, 29 differences between them of over 0.2 eV (0.87 on average) were 58% off, and 86% had the right sign. So rev-vdW-DF2 missed our pass mark (0.2 eV and 25%, with differences under 50% off and 85% right in sign). RPBE met it. Trends between faces are barely tested. No measured case had a halogen, a precursor or a large ligand, or was on Mo or a silicide.", "In all 26 whole reactions that were checked against tabulated enthalpies (of metal halides, carbonyls and RuO₄), all four methods put the way from the gaseous precursor to the film too far uphill, by a mean 1.6 to 1.9 eV a molecule (47% to 57% of the mean size). Their spread doesn't show this error, and how it's shared among the steps is unknown.", "That check is of clean faces. Among spectators only two values were checked, water's binding among O on Ru and CO's barrier to burning among O on Rh (with 0.44 of a layer, against the measured 0.5), and the mean absolute error was 0.18 eV (20% of the mean size) in rev-vdW-DF2, 0.33 (37%) in r²SCAN+rVV10, 0.18 (21%) in optB88-vdW and 0.27 (30%) in RPBE. These are too few for a pass.", "A lower arrangement may exist. A fragment that is no step's reactant has seldom had such a start.", "Of 161 random states and tops on covered faces, a search twice as long from another seed found one lower by over 0.1 eV for 29 (18%), by 1.12 eV at most, and only a higher one for 25. It found one for 1 of the 2 that had none.", "In 14 random cases with no spin in the narrower cells, VASP's r²SCAN+rVV10 gave the saddles' heights over their two ends within 0.008 eV of this program's on average (1.0% of their mean size), and 0.04 eV at worst."], "outcome": "On the lowest proposed path DFT couldn't converge this step's saddle, so the barrier is only an estimate, which may be too high or too low. The top is no stationary point: DFT relaxed it with its reacting coordinates held where PET-MAD's path was highest, and with springs on any other bond within the adsorbate that was about to part. ", "top_above_the_reactants_eV": {"clean": {"rev-vdW-DF2": 1.41, "r²SCAN+rVV10": 1.47, "optB88-vdW": 1.42, "RPBE": 1.46}}, "top_above_the_free_molecule_eV": {"clean": {"rev-vdW-DF2": -0.95, "r²SCAN+rVV10": -1.04, "optB88-vdW": -0.97, "RPBE": 0.33}}, "in_rev-vdW-DF2": {"apart": {"Ti(CH3)Cl3*": "Ti to 4 Al and 1 Ti; C to 1 Al; Cl to 1 Al (×3)"}, "at_the_top": {"bonds_to_the_slab_Å": {"Ti1–Al(s)": [2.72, 2.86, 2.87, 3.02], "Ti1–Ti(s)": [2.82], "C2–Al(s)": [2.09], "H4–Al(s)": [1.82, 1.98], "Cl6–Al(s)": [2.47], "Cl7–Al(s)": [2.48], "Cl8–Al(s)": [2.36]}, "own_bonds_Å": {"Ti1–C2": 2.13, "C2–H3": 1.09, "C2–H5": 1.1, "Ti1–Cl6": 2.34, "Ti1–Cl7": 2.34, "Ti1–Cl8": 2.51}, "bader_charge_e": -2.2, "bader_charges_e": {"Ti1": 1.36, "C2": -0.87, "H3": 0.04, "H4": -0.58, "H5": 0.02, "Cl6": -0.7, "Cl7": -0.7, "Cl8": -0.77}, "work_function_eV": {"the_layer_alone": 4.75, "with_it": 4.55}, "wavenumbers_cm-1": "1060i 94 105 128 133 145 173 184 194 214 255 283 329 361 374 512 587 613 836 909 1209 1321 2999 3078", "to_the_nearest_spectators_Å": ["Cl6–H(l) 2.47", "C2–H(l) 2.48", "Cl7–H(l) 2.50"], "structure_Å": "Ti1 0.00 0.00 0.76; C2 1.43 -1.51 1.24; H3 2.11 -1.16 2.02; H4 2.68 -2.37 0.38; H5 0.99 -2.48 1.52; Cl6 -1.60 -1.41 1.70; Cl7 1.54 1.48 1.72; Cl8 -1.63 1.74 1.54; Ti(s) -0.13 0.11 -2.06; Al(s) 1.85 -1.25 -0.80; Al(s) -2.08 -1.30 -0.72; Al(s) 1.92 1.50 -0.73; Al(s) -2.10 1.54 -0.77; Al(s) 3.71 -4.05 0.24; H(l) -3.07 -3.39 1.96; H(l) 0.59 -3.13 -0.43; H(l) 3.83 1.48 0.72"}}, "notes": ["In RPBE the reactant lies above the free molecule at this structure, so barriers and rates from that state mean little there."], "doubts": ["The barrier to getting through the layer from the gas has no estimate here, and may be what limits this step.", "Some of these results are doubtful; see the notes after them."], "notes_on_the_results": {"doubts": ["Ti(CH3)Cl3*, with the layer, moves an atom of the slab by about 1.68 Å, so it doesn't simply lie on the face as that was cut.", "The top, with the layer, moves an atom of the slab by about 2.03 Å, so it doesn't simply lie on the face as that was cut.", "The layer itself may not last. In rev-vdW-DF2 a structure of it in which one of the slab's atoms left its site lay 0.18 eV lower, and was set aside.", "Another path has a saddle in rev-vdW-DF2, at +0.81 eV from this top."]}, "run_times": ["a search for a fragment's layers with the learned potential PET-MAD (172 atoms): 9,040 s on 16 vCPUs (AMD EPYC).", "anneals by molecular dynamics, and relaxations with a learned potential, and not DFT (132 atoms): 129 s on one shared H100.", "relaxations with a learned potential, and not DFT (132 atoms): 3 s on one shared H100.", "rev-vdW-DF2 relaxation of a slab in our DFT code, 5 runs (132 atoms): 113 to 417 s each on 16 vCPUs (AMD EPYC, Intel Xeon).", "rev-vdW-DF2 single point on a slab in our DFT code, with a search for lower electronic states, 3 runs (132 to 140 atoms): 98 to 569 s each on 16 vCPUs (AMD EPYC, Intel Xeon).", "a search for a fragment's poses with the learned potential PET-MAD (92 atoms): 930 s on 16 vCPUs (AMD EPYC).", "a search for a step's saddles with the learned potential PET-MAD, 2 runs (92 to 140 atoms): 965 to 2,190 s each on 16 vCPUs (AMD EPYC).", "a search for a fragment's poses among spectators with the learned potential PET-MAD (140 atoms): 3,014 s on 16 vCPUs (Intel Xeon).", "rev-vdW-DF2 search for a saddle and its ends in our DFT code, with the learned potential PET-MAD choosing the steps (140 atoms): 4,338 s on 16 vCPUs (Intel Xeon).", "r²SCAN+rVV10 single point on a slab in our DFT code, with a search for lower electronic states, 2 runs (132 to 140 atoms): 311 to 752 s each on 16 vCPUs (AMD EPYC, Intel Xeon).", "optB88-vdW single point on a slab in our DFT code, with a search for lower electronic states, 2 runs (132 to 140 atoms): 64 to 72 s each on 16 vCPUs (AMD EPYC).", "RPBE single point on a slab in our DFT code, with a search for lower electronic states, 2 runs (132 to 140 atoms): 54 to 57 s each on 16 vCPUs (AMD EPYC).", "rev-vdW-DF2 force constants of an adsorbate by finite differences in our DFT code, 2 runs (140 atoms): 579 to 917 s each on 16 vCPUs (Intel Xeon)."]}